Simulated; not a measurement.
{"series": "A molecule breaks one of a surface atom's bonds (the proton's relay: none; the surface: Si(111), with one Cl on each top Si atom; the site: 1; the bond: to *Si (a back bond); the atom's end groups: Cl; the atom's bonds to the solid: 3)", "what_changes": "the etchant", "about": "These values are gathered from the members' own records, and the series may have further members that aren't given here. A pair of members is compared in the methods that have both. The methods disagree on it if two put it in opposite orders, each by more than any stated margin, and it's otherwise too close to tell if one is within that margin. Signs are counted likewise. A percentage is null where the mean size is within the margin. Agreement between methods doesn't show that they're right.", "quantities": [{"quantity": "the barrier from the lowest earlier minimum on the surface to the saddle, in eV", "methods_and_checks": ["Plane-wave PAW DFT on slabs in the DFT code, with no zero-point terms. A learned potential proposed the structures, r²SCAN+rVV10 converged them, and any other method is a single point on those. Where 17 saddles from the same search were set against experiments, mostly for small molecules on silicon and metals, r²SCAN+rVV10's energy from the gas was off by 0.38 eV on average (70% of their mean size), and too low in 16. Against seven measured activation energies of eliminations from silanes, halodisilanes and germanes in the gas, r²SCAN+rVV10 with zero-point terms was off by 0.18 eV on average (8%), and missed our mark on the changes between like reactions (0.28 eV off, or about 100% of their mean size). On those molecules ωB97M-V (7%) and CCSD(T) (5%) met our marks. The highest step of one atom's removal didn't predict the measured activation energies of eight whole etches of Si and SiO₂, and missed our mark. Three of those, all by halogens or their atoms, had a stage for which no path to a stable product was found, and the other five were off by 0.8 eV on average (about 80%). RPBE has no dispersion term, so can put a state that dispersion binds, as it does a large adsorbed molecule, far too high. The methods' agreement is therefore also counted without it."], "members": [{"member": "Br₂", "note": "No path was found. A search for the etchant's first reaction there has a record of its own. In its product one of the etchant's halogens bridges two atoms."}, {"member": "Cl₂", "note": "No path was found. A search for the etchant's first reaction there has a record of its own. In its product one of the etchant's halogens bridges two atoms."}, {"member": "HCl", "note": "Its own record lists a doubt.", "r²SCAN+rVV10": 2.94, "HSE06-D3(BJ)": 3.01, "rev-vdW-DF2": 2.78, "RPBE": 3.54}, {"member": "HF", "note": "Its own record lists a doubt.", "r²SCAN+rVV10": 2.25, "HSE06-D3(BJ)": 2.51, "rev-vdW-DF2": 2.19, "RPBE": 2.65, "ωB97M-V": 2.54}], "agreement": {"margin": 0.03, "all methods but RPBE": {"on_each_member's_sign": {"agree": 2, "disagree": 0}, "on_each_pair's_order": {"agree": 1, "disagree": 0}}, "all methods": {"on_each_member's_sign": {"agree": 2, "disagree": 0}, "on_each_pair's_order": {"agree": 1, "disagree": 0}}, "HSE06-D3(BJ) against r²SCAN+rVV10": {"on_each_member's_sign": {"agree": 2, "disagree": 0}, "on_each_pair's_order": {"agree": 1, "disagree": 0}, "mean_difference": 0.165, "mean_absolute_difference_as_percent_of_the_mean_size": 6.4, "mean_absolute_difference_in_changes_between_members_as_percent_of_their_mean_size": 27.5}, "rev-vdW-DF2 against r²SCAN+rVV10": {"on_each_member's_sign": {"agree": 2, "disagree": 0}, "on_each_pair's_order": {"agree": 1, "disagree": 0}, "mean_difference": -0.11, "mean_absolute_difference_as_percent_of_the_mean_size": 4.2, "mean_absolute_difference_in_changes_between_members_as_percent_of_their_mean_size": 14.5}, "RPBE against r²SCAN+rVV10": {"on_each_member's_sign": {"agree": 2, "disagree": 0}, "on_each_pair's_order": {"agree": 1, "disagree": 0}, "mean_difference": 0.5, "mean_absolute_difference_as_percent_of_the_mean_size": 19.3, "mean_absolute_difference_in_changes_between_members_as_percent_of_their_mean_size": 29.0}}}, {"quantity": "the largest rise on the whole way from the reactants to the products, any desorption included, in eV", "methods_and_checks": ["Plane-wave PAW DFT on slabs in the DFT code, with no zero-point terms. A learned potential proposed the structures, r²SCAN+rVV10 converged them, and any other method is a single point on those. Where 17 saddles from the same search were set against experiments, mostly for small molecules on silicon and metals, r²SCAN+rVV10's energy from the gas was off by 0.38 eV on average (70% of their mean size), and too low in 16. Against seven measured activation energies of eliminations from silanes, halodisilanes and germanes in the gas, r²SCAN+rVV10 with zero-point terms was off by 0.18 eV on average (8%), and missed our mark on the changes between like reactions (0.28 eV off, or about 100% of their mean size). On those molecules ωB97M-V (7%) and CCSD(T) (5%) met our marks. The highest step of one atom's removal didn't predict the measured activation energies of eight whole etches of Si and SiO₂, and missed our mark. Three of those, all by halogens or their atoms, had a stage for which no path to a stable product was found, and the other five were off by 0.8 eV on average (about 80%). RPBE has no dispersion term, so can put a state that dispersion binds, as it does a large adsorbed molecule, far too high. The methods' agreement is therefore also counted without it."], "members": [{"member": "Br₂", "note": "No path was found. A search for the etchant's first reaction there has a record of its own. In its product one of the etchant's halogens bridges two atoms."}, {"member": "Cl₂", "note": "No path was found. A search for the etchant's first reaction there has a record of its own. In its product one of the etchant's halogens bridges two atoms."}, {"member": "HCl", "note": "Its own record lists a doubt.", "r²SCAN+rVV10": 2.94, "HSE06-D3(BJ)": 3.01, "rev-vdW-DF2": 2.78, "RPBE": 3.59}, {"member": "HF", "note": "Its own record lists a doubt.", "r²SCAN+rVV10": 2.25, "HSE06-D3(BJ)": 2.51, "rev-vdW-DF2": 2.19, "RPBE": 2.65, "ωB97M-V": 2.54}], "agreement": {"margin": 0.03, "all methods but RPBE": {"on_each_member's_sign": {"agree": 2, "disagree": 0}, "on_each_pair's_order": {"agree": 1, "disagree": 0}}, "all methods": {"on_each_member's_sign": {"agree": 2, "disagree": 0}, "on_each_pair's_order": {"agree": 1, "disagree": 0}}, "HSE06-D3(BJ) against r²SCAN+rVV10": {"on_each_member's_sign": {"agree": 2, "disagree": 0}, "on_each_pair's_order": {"agree": 1, "disagree": 0}, "mean_difference": 0.165, "mean_absolute_difference_as_percent_of_the_mean_size": 6.4, "mean_absolute_difference_in_changes_between_members_as_percent_of_their_mean_size": 27.5}, "rev-vdW-DF2 against r²SCAN+rVV10": {"on_each_member's_sign": {"agree": 2, "disagree": 0}, "on_each_pair's_order": {"agree": 1, "disagree": 0}, "mean_difference": -0.11, "mean_absolute_difference_as_percent_of_the_mean_size": 4.2, "mean_absolute_difference_in_changes_between_members_as_percent_of_their_mean_size": 14.5}, "RPBE against r²SCAN+rVV10": {"on_each_member's_sign": {"agree": 2, "disagree": 0}, "on_each_pair's_order": {"agree": 1, "disagree": 0}, "mean_difference": 0.525, "mean_absolute_difference_as_percent_of_the_mean_size": 20.2, "mean_absolute_difference_in_changes_between_members_as_percent_of_their_mean_size": 36.2}}}, {"quantity": "the saddle's energy from the gas, in eV", "methods_and_checks": ["Plane-wave PAW DFT on slabs in the DFT code, with no zero-point terms. A learned potential proposed the structures, r²SCAN+rVV10 converged them, and any other method is a single point on those. Where 17 saddles from the same search were set against experiments, mostly for small molecules on silicon and metals, r²SCAN+rVV10's energy from the gas was off by 0.38 eV on average (70% of their mean size), and too low in 16. Against seven measured activation energies of eliminations from silanes, halodisilanes and germanes in the gas, r²SCAN+rVV10 with zero-point terms was off by 0.18 eV on average (8%), and missed our mark on the changes between like reactions (0.28 eV off, or about 100% of their mean size). On those molecules ωB97M-V (7%) and CCSD(T) (5%) met our marks. The highest step of one atom's removal didn't predict the measured activation energies of eight whole etches of Si and SiO₂, and missed our mark. Three of those, all by halogens or their atoms, had a stage for which no path to a stable product was found, and the other five were off by 0.8 eV on average (about 80%). RPBE has no dispersion term, so can put a state that dispersion binds, as it does a large adsorbed molecule, far too high. The methods' agreement is therefore also counted without it."], "members": [{"member": "Br₂", "note": "No path was found. A search for the etchant's first reaction there has a record of its own. In its product one of the etchant's halogens bridges two atoms."}, {"member": "Cl₂", "note": "No path was found. A search for the etchant's first reaction there has a record of its own. In its product one of the etchant's halogens bridges two atoms."}, {"member": "HCl", "note": "Its own record lists a doubt.", "r²SCAN+rVV10": 2.78, "HSE06-D3(BJ)": 2.85, "rev-vdW-DF2": 2.64, "RPBE": 3.59}, {"member": "HF", "note": "Its own record lists a doubt.", "r²SCAN+rVV10": 2.08, "HSE06-D3(BJ)": 2.38, "rev-vdW-DF2": 2.06, "RPBE": 2.66, "ωB97M-V": 2.4}], "agreement": {"margin": 0.03, "all methods but RPBE": {"on_each_member's_sign": {"agree": 2, "disagree": 0}, "on_each_pair's_order": {"agree": 1, "disagree": 0}}, "all methods": {"on_each_member's_sign": {"agree": 2, "disagree": 0}, "on_each_pair's_order": {"agree": 1, "disagree": 0}}, "HSE06-D3(BJ) against r²SCAN+rVV10": {"on_each_member's_sign": {"agree": 2, "disagree": 0}, "on_each_pair's_order": {"agree": 1, "disagree": 0}, "mean_difference": 0.185, "mean_absolute_difference_as_percent_of_the_mean_size": 7.6, "mean_absolute_difference_in_changes_between_members_as_percent_of_their_mean_size": 32.9}, "rev-vdW-DF2 against r²SCAN+rVV10": {"on_each_member's_sign": {"agree": 2, "disagree": 0}, "on_each_pair's_order": {"agree": 1, "disagree": 0}, "mean_difference": -0.08, "mean_absolute_difference_as_percent_of_the_mean_size": 3.3, "mean_absolute_difference_in_changes_between_members_as_percent_of_their_mean_size": 17.1}, "RPBE against r²SCAN+rVV10": {"on_each_member's_sign": {"agree": 2, "disagree": 0}, "on_each_pair's_order": {"agree": 1, "disagree": 0}, "mean_difference": 0.695, "mean_absolute_difference_as_percent_of_the_mean_size": 28.6, "mean_absolute_difference_in_changes_between_members_as_percent_of_their_mean_size": 32.9}}}, {"quantity": "the adsorption energy, in eV", "methods_and_checks": ["Plane-wave PAW DFT on slabs in the DFT code, with no zero-point terms. A learned potential proposed the structures, r²SCAN+rVV10 converged them, and any other method is a single point on those. Where 17 saddles from the same search were set against experiments, mostly for small molecules on silicon and metals, r²SCAN+rVV10's energy from the gas was off by 0.38 eV on average (70% of their mean size), and too low in 16. Against seven measured activation energies of eliminations from silanes, halodisilanes and germanes in the gas, r²SCAN+rVV10 with zero-point terms was off by 0.18 eV on average (8%), and missed our mark on the changes between like reactions (0.28 eV off, or about 100% of their mean size). On those molecules ωB97M-V (7%) and CCSD(T) (5%) met our marks. The highest step of one atom's removal didn't predict the measured activation energies of eight whole etches of Si and SiO₂, and missed our mark. Three of those, all by halogens or their atoms, had a stage for which no path to a stable product was found, and the other five were off by 0.8 eV on average (about 80%). RPBE has no dispersion term, so can put a state that dispersion binds, as it does a large adsorbed molecule, far too high. The methods' agreement is therefore also counted without it."], "members": [{"member": "Br₂", "note": "Its own record lists a doubt. A search for the etchant's first reaction there has a record of its own. In its product one of the etchant's halogens bridges two atoms.", "r²SCAN+rVV10": -0.2, "HSE06-D3(BJ)": -0.25, "rev-vdW-DF2": -0.18, "RPBE": 0.11, "ωB97M-V": -0.22}, {"member": "Cl₂", "note": "Its own record lists a doubt. A search for the etchant's first reaction there has a record of its own. In its product one of the etchant's halogens bridges two atoms.", "r²SCAN+rVV10": -0.17, "HSE06-D3(BJ)": -0.18, "rev-vdW-DF2": -0.15, "RPBE": 0.11, "ωB97M-V": -0.18}, {"member": "HCl", "note": "Its own record lists a doubt.", "r²SCAN+rVV10": -0.15, "HSE06-D3(BJ)": -0.16, "rev-vdW-DF2": -0.14, "RPBE": 0.06}, {"member": "HF", "note": "Its own record lists a doubt.", "r²SCAN+rVV10": -0.17, "HSE06-D3(BJ)": -0.13, "rev-vdW-DF2": -0.13, "RPBE": 0.01, "ωB97M-V": -0.14}], "agreement": {"margin": 0.03, "all methods but RPBE": {"on_each_member's_sign": {"agree": 4, "disagree": 0}, "on_each_pair's_order": {"agree": 1, "disagree": 0, "too_close_to_tell": 5}}, "all methods": {"on_each_member's_sign": {"agree": 0, "disagree": 3, "too_close_to_tell": 1}, "on_each_pair's_order": {"agree": 0, "disagree": 3, "too_close_to_tell": 3}}, "HSE06-D3(BJ) against r²SCAN+rVV10": {"on_each_member's_sign": {"agree": 4, "disagree": 0}, "on_each_pair's_order": {"agree": 1, "disagree": 0, "too_close_to_tell": 5}, "mean_difference": -0.0075, "mean_absolute_difference_as_percent_of_the_mean_size": 15.9, "mean_absolute_difference_in_changes_between_members_as_percent_of_their_mean_size": null}, "rev-vdW-DF2 against r²SCAN+rVV10": {"on_each_member's_sign": {"agree": 4, "disagree": 0}, "on_each_pair's_order": {"agree": 1, "disagree": 0, "too_close_to_tell": 5}, "mean_difference": 0.0225, "mean_absolute_difference_as_percent_of_the_mean_size": 13.0, "mean_absolute_difference_in_changes_between_members_as_percent_of_their_mean_size": null}, "ωB97M-V against r²SCAN+rVV10": {"on_each_member's_sign": {"agree": 3, "disagree": 0}, "on_each_pair's_order": {"agree": 0, "disagree": 0, "too_close_to_tell": 3}, "mean_difference": 0.0, "mean_absolute_difference_as_percent_of_the_mean_size": 11.1, "mean_absolute_difference_in_changes_between_members_as_percent_of_their_mean_size": null}, "RPBE against r²SCAN+rVV10": {"on_each_member's_sign": {"agree": 0, "disagree": 3, "too_close_to_tell": 1}, "on_each_pair's_order": {"agree": 0, "disagree": 1, "too_close_to_tell": 5}, "mean_difference": 0.245, "mean_absolute_difference_as_percent_of_the_mean_size": 142.0, "mean_absolute_difference_in_changes_between_members_as_percent_of_their_mean_size": null}}}, {"quantity": "the reaction energy, in eV", "methods_and_checks": ["Plane-wave PAW DFT on slabs in the DFT code, with no zero-point terms. A learned potential proposed the structures, r²SCAN+rVV10 converged them, and any other method is a single point on those. Where 17 saddles from the same search were set against experiments, mostly for small molecules on silicon and metals, r²SCAN+rVV10's energy from the gas was off by 0.38 eV on average (70% of their mean size), and too low in 16. Against seven measured activation energies of eliminations from silanes, halodisilanes and germanes in the gas, r²SCAN+rVV10 with zero-point terms was off by 0.18 eV on average (8%), and missed our mark on the changes between like reactions (0.28 eV off, or about 100% of their mean size). On those molecules ωB97M-V (7%) and CCSD(T) (5%) met our marks. The highest step of one atom's removal didn't predict the measured activation energies of eight whole etches of Si and SiO₂, and missed our mark. Three of those, all by halogens or their atoms, had a stage for which no path to a stable product was found, and the other five were off by 0.8 eV on average (about 80%). RPBE has no dispersion term, so can put a state that dispersion binds, as it does a large adsorbed molecule, far too high. The methods' agreement is therefore also counted without it."], "members": [{"member": "Br₂", "note": "Its own record lists a doubt. A search for the etchant's first reaction there has a record of its own. It's to the lowest product found. In the lowest product Br74 lies 2.3 Å under Si46, where it may not get directly from the gas. In the lowest product one of the etchant's atoms bridges two others.", "r²SCAN+rVV10": 2.41, "HSE06-D3(BJ)": 2.11, "rev-vdW-DF2": 2.35, "RPBE": 3.84, "ωB97M-V": 2.29}, {"member": "Cl₂", "note": "Its own record lists a doubt. A search for the etchant's first reaction there has a record of its own. It's to the lowest product found. The first search's product gives +0.97 eV in r²SCAN+rVV10. In the lowest product Cl74 lies 2.2 Å under Si46, where it may not get directly from the gas. In the lowest product one of the etchant's atoms bridges two others.", "r²SCAN+rVV10": 0.53, "HSE06-D3(BJ)": 0.42, "rev-vdW-DF2": 0.54, "RPBE": 1.93, "ωB97M-V": 0.36}, {"member": "HCl", "note": "Its own record lists a doubt.", "r²SCAN+rVV10": 1.11, "HSE06-D3(BJ)": 1.11, "rev-vdW-DF2": 1.11, "RPBE": 2.06}, {"member": "HF", "note": "Its own record lists a doubt. It's to the lowest product found. The path's own is +0.16 eV in r²SCAN+rVV10. ", "r²SCAN+rVV10": 0.05, "HSE06-D3(BJ)": 0.29, "rev-vdW-DF2": 0.19, "RPBE": 0.87, "ωB97M-V": 0.01}], "agreement": {"margin": 0.03, "all methods but RPBE": {"on_each_member's_sign": {"agree": 3, "disagree": 0, "too_close_to_tell": 1}, "on_each_pair's_order": {"agree": 6, "disagree": 0}}, "all methods": {"on_each_member's_sign": {"agree": 3, "disagree": 0, "too_close_to_tell": 1}, "on_each_pair's_order": {"agree": 6, "disagree": 0}}, "HSE06-D3(BJ) against r²SCAN+rVV10": {"on_each_member's_sign": {"agree": 4, "disagree": 0}, "on_each_pair's_order": {"agree": 6, "disagree": 0}, "mean_difference": -0.0425, "mean_absolute_difference_as_percent_of_the_mean_size": 15.9, "mean_absolute_difference_in_changes_between_members_as_percent_of_their_mean_size": 22.6}, "rev-vdW-DF2 against r²SCAN+rVV10": {"on_each_member's_sign": {"agree": 4, "disagree": 0}, "on_each_pair's_order": {"agree": 6, "disagree": 0}, "mean_difference": 0.0225, "mean_absolute_difference_as_percent_of_the_mean_size": 5.1, "mean_absolute_difference_in_changes_between_members_as_percent_of_their_mean_size": 8.0}, "ωB97M-V against r²SCAN+rVV10": {"on_each_member's_sign": {"agree": 2, "disagree": 0, "too_close_to_tell": 1}, "on_each_pair's_order": {"agree": 3, "disagree": 0}, "mean_difference": -0.11, "mean_absolute_difference_as_percent_of_the_mean_size": 11.0, "mean_absolute_difference_in_changes_between_members_as_percent_of_their_mean_size": 5.5}, "RPBE against r²SCAN+rVV10": {"on_each_member's_sign": {"agree": 4, "disagree": 0}, "on_each_pair's_order": {"agree": 6, "disagree": 0}, "mean_difference": 1.15, "mean_absolute_difference_as_percent_of_the_mean_size": 112.2, "mean_absolute_difference_in_changes_between_members_as_percent_of_their_mean_size": 29.8}}}]}